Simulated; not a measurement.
{"formula": "Zr3O3N2", "space_group": "Cm", "property": "point defect", "of": {"defect": "N vacancy", "site": ["N", "2a", 0.5596, 0, 0.3595]}, "method": {"name": "HSE06 supercell at one k-point, with the atoms held where r²SCAN left them after a search in PBEsol, and corrected for its size", "program": "VASP 6.6.1, with our DFT code for the band gap and the permittivities, and pydefect 0.10.1 for the correction", "known_error": "Seven anion vacancies' levels were 0.5 eV from measured ones on average."}, "notes": ["The remaining notes are on the crystal's structure and ground state.", "The gap in r²SCAN is typically 20 to 30% too narrow, by our tests."], "caution": "Some of these results are doubtful; see the notes after them.", "structure": {"cell": {"a": 10.599, "b": 4.053, "c": 10.655, "beta": 90.39}, "sites": [["Zr", "2a", 0, 0, 0], ["Zr", "2a", 0.0025, 0, 0.3707], ["Zr", "2a", 0.0473, 0, 0.6823], ["Zr", "2a", 0.665, 0, 0.1903], ["Zr", "2a", 0.7147, 0, 0.4939], ["Zr", "2a", 0.7173, 0, 0.8711], ["O", "2a", 0.5504, 0, 0.0058], ["O", "2a", 0.6104, 0, 0.6866], ["O", "2a", 0.8093, 0, 0.046], ["O", "2a", 0.8124, 0, 0.3187], ["O", "2a", 0.8975, 0, 0.8155], ["O", "2a", 0.9018, 0, 0.5503], ["N", "2a", 0.0934, 0, 0.1785], ["N", "2a", 0.1531, 0, 0.8607], ["N", "2a", 0.1578, 0, 0.516], ["N", "2a", 0.5596, 0, 0.3595]], "relaxed_in": "r²SCAN", "starting_structure": "a calculated one from the Materials Project"}, "values": {"host_band_gap_eV": 3.88, "stable_charges": [3, 2, 1, 0], "further_charges_may_be_stable": true, "transition_levels": [{"charges": "+3/+2", "above_valence_band_eV": 1.74, "below_conduction_band_eV": 2.14}, {"charges": "+2/+1", "above_valence_band_eV": 2.21, "below_conduction_band_eV": 1.67}, {"charges": "+1/0", "above_valence_band_eV": null, "below_conduction_band_eV": null}]}, "ground_state": {"method": "r²SCAN", "program": "our DFT code", "energy_above_hull_meV_per_atom": 3, "magnetic_order": "none"}, "notes_on_the_results": {"notes": ["Charges from +3 to +1 were calculated, in a supercell of 80 atoms whose images lie 10.6 Å apart. There, at one mean-value k-point, away from Γ, VASP relaxed seven defect structures with PBEsol, and then, with r²SCAN, the best at each charge that the defect held. A relaxation stops, often at its first step in the second functional, once it is predicted to gain under 4 meV more in the first or 8 meV in the second, and that gain is counted. One that runs out of steps may have up to 50 meV left. The size correction (after Kumagai and Oba) uses a static permittivity of 13 to 25 by axis. Of three sites it is on the one that is lowest at a charge of +3, by 0.47 and 1.08 eV in PBEsol. Its other charges were started only there, and on another site its levels may differ. Of the four sites that N has, only three were calculated.", "VASP then ran HSE06 on three of the defect's structures and on the perfect cell, with the atoms held. Those are the states that were stable in r²SCAN or might become so, and the hybrid hasn't tested any other charge. The valence-band top is the perfect cell's highest level, moved by r²SCAN's step from its k-point to the true top, and the gap of 3.9 eV is HSE06's by our DFT code.", "As the Fermi level rises through the gap, the defect's charge goes from +3 to +2, then +1, then 0. (+3/+2) lies 1.74 eV above the valence-band top and 2.14 eV below the conduction-band bottom. (+2/+1) lies 2.21 eV above the valence-band top and 1.67 eV below the conduction-band bottom. (+1/0) isn't settled: at a charge of 0, its electron might trap itself in so polar a crystal, and no distortion that would trap it was calculated. It isn't known whether the defect can turn negative.", "Counting from the valence-band top, the study from r²SCAN's energies, in the same gap, has (+3/+2) at 1.70 eV; (+2/+1) at 2.21 eV; (+1/0) not settled.", "At a charge of +3, its 4 nearest Zr (at first 2.12 to 2.17 Å away) move about 0.2 Å outwards. At a charge of +2, with one unpaired electron and 65% of the atoms' spin on four Zr, its 4 nearest Zr (at first 2.12 to 2.17 Å away) move about 0.15 Å outwards. At a charge of +1, its 4 nearest Zr (at first 2.12 to 2.17 Å away) move about 0.05 Å outwards.", "The study in r²SCAN has these doubts, which the hybrid hasn't tested. With the Fermi level at the valence-band top, O on N's site and a distant vacancy of O together cost 0.9 eV less, so there this vacancy may turn into such a pair.", "HSE06 often makes so wide a gap too narrow, by a few tenths of an eV or, in the widest, by over 2 eV, so levels may lie further from one edge or both than is given, and one just inside the true gap may be missed."]}, "run_times": {"this_property": ["Our DFT code, r²SCAN single point (16 atoms, 48 k-points): 8 s on 4 vCPUs (AMD EPYC).", "Our DFT code, HSE06 single point with band energies (16 atoms, 24 k-points, bands at 4 k-points): 72 s on 16 vCPUs (AMD EPYC).", "Our DFT code, r²SCAN single point with band energies (16 atoms, 98 k-points, bands at 4 k-points): 15 s on 4 vCPUs (AMD EPYC).", "Our DFT code, r²SCAN DFPT Γ-point phonons, permittivity and Born charges with their ground state (16 atoms, 48 k-points, further k-points of its own for the field's response): 48 s on 16 vCPUs (AMD EPYC).", "pydefect, finite-size charge corrections, 13 runs: 2 to 3 s each on 4 vCPUs, summing to 28 s.", "Its runs, timed or not, include those on the perfect crystal, and the semilocal search for the defect's structures."]}}